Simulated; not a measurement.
{"series": "Core levels after adsorption of compounds of Ru on amorphous InGaZnO₄ with 6.9 OH per nm²", "what_changes": "the ligands", "about": "These values are gathered from the members' own records, and the series may have further members that aren't given here. A pair of members is compared in the methods that have both. The methods disagree on it if two put it in opposite orders, each by more than any stated margin, and it's otherwise too close to tell if one is within that margin. Signs are counted likewise. A percentage is null where the mean size is within the margin. Agreement between methods doesn't show that they're right.", "quantities": [{"quantity": "Ru 3d5/2 binding energy from the clean face's vacuum level, in eV", "methods_and_checks": ["Plane-wave PAW DFT in VASP 6.6.1, as the difference of total energies with and without a core hole, corrected on a surface for the hole's periodic images. Each functional takes the same structure, which r²SCAN+rVV10 in our DFT code relaxed, mostly from a learned potential's proposal. Each element's binding energies are tied to one measured line, so the functionals' agreement on their size shows little, and it's their changes between members that test them. The runs have a frozen core, and on our test molecules r²SCAN's 2p shifts of Al, Si, P and S were on average 6 to 7% larger than all-electron PySCF's, by up to 0.6 eV, and some metals' were off by as large a share or more. A small shift whose initial- and final-state parts nearly cancel can be off by a larger one. A member with unlike atoms of an element gives the sort that its note names. Unless the quantity names an element, that atom can be of another element from one member to the next, as the one that binds comes first. Outside metals each face has its own zero, its vacuum level, so a change of binding energy between faces includes that of their potentials, and spectra wouldn't show it as it stands. Members can differ in their site and coverage, and their own records have the known errors."], "members": [{"member": "RuCp2", "note": "3d5/2 of Ru in RuCp2 (which has no bond to the surface), bonded to 10 C; its sort is unchecked against measurements", "r²SCAN": 285.36, "HSE06": 285.39, "PBEsol": 285.23}, {"member": "Ru(EtCp)2", "note": "3d5/2 of Ru in Ru(EtCp)2 (which has no bond to the surface), bonded to 10 C; its sort is unchecked against measurements", "r²SCAN": 285.18, "HSE06": 285.21, "PBEsol": 285.05}], "agreement": {"margin": 0.1, "all methods": {"on_each_member's_sign": {"agree": 2, "disagree": 0}, "on_each_pair's_order": {"agree": 1, "disagree": 0}}, "HSE06 against r²SCAN": {"on_each_member's_sign": {"agree": 2, "disagree": 0}, "on_each_pair's_order": {"agree": 1, "disagree": 0}, "mean_difference": 0.03, "mean_absolute_difference_as_percent_of_the_mean_size": 0.0, "mean_absolute_difference_in_changes_between_members_as_percent_of_their_mean_size": 0.0}, "PBEsol against r²SCAN": {"on_each_member's_sign": {"agree": 2, "disagree": 0}, "on_each_pair's_order": {"agree": 1, "disagree": 0}, "mean_difference": -0.13, "mean_absolute_difference_as_percent_of_the_mean_size": 0.0, "mean_absolute_difference_in_changes_between_members_as_percent_of_their_mean_size": 0.0}}}, {"quantity": "shift of the named atom's line from the free molecule's, in eV", "methods_and_checks": ["Plane-wave PAW DFT in VASP 6.6.1, as the difference of total energies with and without a core hole, corrected on a surface for the hole's periodic images. Each functional takes the same structure, which r²SCAN+rVV10 in our DFT code relaxed, mostly from a learned potential's proposal. Each element's binding energies are tied to one measured line, so the functionals' agreement on their size shows little, and it's their changes between members that test them. The runs have a frozen core, and on our test molecules r²SCAN's 2p shifts of Al, Si, P and S were on average 6 to 7% larger than all-electron PySCF's, by up to 0.6 eV, and some metals' were off by as large a share or more. A small shift whose initial- and final-state parts nearly cancel can be off by a larger one. A member with unlike atoms of an element gives the sort that its note names. Unless the quantity names an element, that atom can be of another element from one member to the next, as the one that binds comes first. Outside metals each face has its own zero, its vacuum level, so a change of binding energy between faces includes that of their potentials, and spectra wouldn't show it as it stands. Members can differ in their site and coverage, and their own records have the known errors."], "members": [{"member": "RuCp2", "note": "3d5/2 of Ru in RuCp2 (which has no bond to the surface), bonded to 10 C; counted from free RuCp2's Ru bonded to 10 C; its sort is unchecked against measurements", "r²SCAN": -0.41, "HSE06": -0.38, "PBEsol": -0.48}, {"member": "Ru(EtCp)2", "note": "3d5/2 of Ru in Ru(EtCp)2 (which has no bond to the surface), bonded to 10 C; counted from free Ru(EtCp)2's Ru bonded to 10 C; its sort is unchecked against measurements", "r²SCAN": -0.3, "HSE06": -0.28, "PBEsol": -0.38}], "agreement": {"margin": 0.1, "all methods": {"on_each_member's_sign": {"agree": 2, "disagree": 0}, "on_each_pair's_order": {"agree": 0, "disagree": 0, "too_close_to_tell": 1}}, "HSE06 against r²SCAN": {"on_each_member's_sign": {"agree": 2, "disagree": 0}, "on_each_pair's_order": {"agree": 0, "disagree": 0, "too_close_to_tell": 1}, "mean_difference": 0.025, "mean_absolute_difference_as_percent_of_the_mean_size": 7.0, "mean_absolute_difference_in_changes_between_members_as_percent_of_their_mean_size": 9.1}, "PBEsol against r²SCAN": {"on_each_member's_sign": {"agree": 2, "disagree": 0}, "on_each_pair's_order": {"agree": 0, "disagree": 0, "too_close_to_tell": 1}, "mean_difference": -0.075, "mean_absolute_difference_as_percent_of_the_mean_size": 21.1, "mean_absolute_difference_in_changes_between_members_as_percent_of_their_mean_size": 9.1}}}, {"quantity": "C 1s binding energy from the clean face's vacuum level, in eV", "methods_and_checks": ["Plane-wave PAW DFT in VASP 6.6.1, as the difference of total energies with and without a core hole, corrected on a surface for the hole's periodic images. Each functional takes the same structure, which r²SCAN+rVV10 in our DFT code relaxed, mostly from a learned potential's proposal. Each element's binding energies are tied to one measured line, so the functionals' agreement on their size shows little, and it's their changes between members that test them. The runs have a frozen core, and on our test molecules r²SCAN's 2p shifts of Al, Si, P and S were on average 6 to 7% larger than all-electron PySCF's, by up to 0.6 eV, and some metals' were off by as large a share or more. A small shift whose initial- and final-state parts nearly cancel can be off by a larger one. A member with unlike atoms of an element gives the sort that its note names. Unless the quantity names an element, that atom can be of another element from one member to the next, as the one that binds comes first. Outside metals each face has its own zero, its vacuum level, so a change of binding energy between faces includes that of their potentials, and spectra wouldn't show it as it stands. Members can differ in their site and coverage, and their own records have the known errors."], "members": [{"member": "RuCp2", "note": "1s of C in RuCp2 (which has no bond to the surface), bonded to H, 2 C and Ru; its sort is unchecked against measurements", "r²SCAN": 289.6, "HSE06": 289.71, "PBEsol": 289.66}, {"member": "Ru(EtCp)2", "note": "1s of C in Ru(EtCp)2 (which has no bond to the surface), bonded to H, 2 C and Ru; its sort is unchecked against measurements", "r²SCAN": 289.25, "HSE06": 289.38, "PBEsol": 289.29}], "agreement": {"margin": 0.1, "all methods": {"on_each_member's_sign": {"agree": 2, "disagree": 0}, "on_each_pair's_order": {"agree": 1, "disagree": 0}}, "HSE06 against r²SCAN": {"on_each_member's_sign": {"agree": 2, "disagree": 0}, "on_each_pair's_order": {"agree": 1, "disagree": 0}, "mean_difference": 0.12, "mean_absolute_difference_as_percent_of_the_mean_size": 0.0, "mean_absolute_difference_in_changes_between_members_as_percent_of_their_mean_size": 5.7}, "PBEsol against r²SCAN": {"on_each_member's_sign": {"agree": 2, "disagree": 0}, "on_each_pair's_order": {"agree": 1, "disagree": 0}, "mean_difference": 0.05, "mean_absolute_difference_as_percent_of_the_mean_size": 0.0, "mean_absolute_difference_in_changes_between_members_as_percent_of_their_mean_size": 5.7}}}]}